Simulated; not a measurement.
{"formula": "Cs2AgInCl6", "space_group": "Fm-3m", "property": "electric field gradients and quadrupole couplings", "method": {"name": "r²SCAN+rVV10", "program": "dft", "known_error": "In our tests on 74 crystals, 83 quadrupole couplings of various elements lay typically 10% from the measured ones, and within 25% four times in five, though small ones can be far off."}, "notes": ["The gradients are for atoms at rest. Vzz is the tensor's principal value of largest size. A coupling is the size of eQVzz/h, for the isotope's tabulated quadrupole moment Q (Stone, IAEA, INDC(NDS)-0833, 2021).", "Spin–orbit coupling is left out, which can move the gradients at and beside In. In our tests it moved some heavy elements' by next to nothing, and Bi's in Bi₂Se₃ by over half.", "The remaining notes are on the crystal's structure and ground state.", "r²SCAN+rVV10 puts Cu's and Ag's filled d levels too high, so such a compound's gap is typically 1 to 2 eV too narrow, and can close."], "structure": {"cell": {"a": 10.423}, "sites": [["Cs", "8c", 0.25, 0.25, 0.25], ["Ag", "4a", 0, 0, 0], ["In", "4b", 0.5, 0.5, 0.5], ["Cl", "24e", 0.2576, 0, 0]], "relaxed_in": "r²SCAN+rVV10", "starting_structure": "a measured one from the Crystallography Open Database"}, "values": {"sites": {"Cs": {"Vzz_1e21_V_per_m2": 0.0}, "Ag": {"Vzz_1e21_V_per_m2": 0.0}, "In": {"Vzz_1e21_V_per_m2": 0.0}, "Cl": {"Vzz_1e21_V_per_m2": 14.0, "asymmetry": 0.0, "Vzz_axis": "along ⟨100⟩ (along its bonds to Ag and In)", "isotope": "35Cl", "quadrupole_coupling_size_MHz": 27.8, "highest_NQR_line_MHz": 13.9}}}, "ground_state": {"method": "r²SCAN+rVV10", "program": "dft", "energy_above_hull_meV_per_atom": 0, "magnetic_order": "none"}, "notes_on_the_results": {"notes": ["Among the atoms of Cl, Vzz lies along 3 different directions.", "By Löwdin's projections, Cl's p orbital along the axis of Vzz holds 1.69 electrons, and the two across it 1.89 each on average. These counts move charge from anions to cations, so they compare only between sites with like neighbours, and to about 0.03 electron. In our tests an imbalance of under 0.2 electron followed the gradient poorly."]}, "run_times": {"this_property": ["r²SCAN+rVV10 single point with electric field gradients (10 atoms, 5×5×5 k-mesh): 12 s on 4 vCPUs (AMD EPYC).", "r²SCAN+rVV10 single point (10 atoms, 5×5×5 k-mesh): 16 s on 4 vCPUs (AMD EPYC).", "Together these used 1.9 vCPU-minutes."]}}